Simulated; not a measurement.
{"formula": "BaPdIrO6", "space_group": "P312", "property": "Raman spectrum", "method": {"name": "harmonic modes at Γ, from force constants by displacements in r²SCAN", "program": "The DFT code, with our own scripts for the modes and their symmetries", "known_error": "In our tests on 11 magnets with a gap, ten of them with a U, half of 62 measured Raman lines were met within 1.2%, and nine in ten within 3.8%."}, "notes": ["Only a few kinds of bond are examined in naming a mode's motion, so it may also stretch others.", "Scattering by magnons is left out.", "The values leave out spin–orbit coupling.", "The remaining notes are on the crystal's structure and ground state.", "The magnetic orders were compared without spin–orbit coupling, which is strong on Ir, and can change which is lowest.", "r²SCAN can choose the wrong magnetic order, or give one to a crystal that really has none."], "caution": "The crystal's structure or ground state is in some doubt; see the notes after the results.", "structure": {"cell": {"a": 5.228, "c": 5.766}, "sites": [["Ba", "1a", 0, 0, 0], ["Pd", "1d", "1/3", "2/3", 0.5], ["Ir", "1f", "2/3", "1/3", 0.5], ["O", "6l", 0.3784, 0.0094, 0.6859]], "relaxed_in": "r²SCAN", "starting_structure": "a calculated one from the Alexandria database"}, "values": {"lines_allowed_by_symmetry": 11, "strongest_line_cm-1": null, "strongest_line_percent_of_area": null, "strongest_line_efficiency_1e-9_per_cm_per_sr": null, "total_efficiency_1e-9_per_cm_per_sr": null, "lines": [{"frequency_cm-1": 88, "symmetry": "E", "kinetic_energy_and_motion": "Ba 74%"}, {"frequency_cm-1": 223, "symmetry": "E", "kinetic_energy_and_motion": "O 94%"}, {"frequency_cm-1": 283, "symmetry": "E", "kinetic_energy_and_motion": "Ir 39%, Pd 35%, O 26%"}, {"frequency_cm-1": 304, "symmetry": "E", "kinetic_energy_and_motion": "O 83%, Pd 17%"}, {"frequency_cm-1": 316, "symmetry": "A1", "kinetic_energy_and_motion": "O 100%"}, {"frequency_cm-1": 497, "symmetry": "E", "kinetic_energy_and_motion": "O 82%, Pd 15%; stretches Pd–O"}, {"frequency_cm-1": 529, "symmetry": "E", "kinetic_energy_and_motion": "O 99%; stretches Pd–O"}, {"frequency_cm-1": 563, "symmetry": "E", "kinetic_energy_and_motion": "O 98%; stretches Ir–O"}, {"frequency_cm-1": 568, "symmetry": "A1", "kinetic_energy_and_motion": "O 100%; stretches Pd–O"}, {"frequency_cm-1": 603, "symmetry": "E", "kinetic_energy_and_motion": "O 94%; stretches Ir–O"}, {"frequency_cm-1": 693, "symmetry": "A1", "kinetic_energy_and_motion": "O 100%; stretches Ir–O"}], "optical_modes_by_where_symmetry_allows_them": {"Raman": "3A1", "infrared": "5A2", "Raman and infrared": "8E"}}, "ground_state": {"method": "r²SCAN", "program": "dft", "energy_above_hull_meV_per_atom": 11, "magnetic_order": "antiferromagnetic"}, "notes_on_the_results": {"notes": ["The lines' areas aren't calculated. The DFT code gives a magnet's only in a GGA, and in PBEsol without a U this one has no gap, or almost none.", "A separate calculation of its harmonic spectrum, by frozen waves, found no imaginary mode at its own wavevectors.", "The remaining notes are on the crystal's structure and ground state.", "Without a U, the gap in r²SCAN of a compound with moments on an open d shell can be several times too narrow."]}, "run_times": {"this_property": ["r²SCAN finite-difference Γ-point phonons with their ground state (18 atoms, 196 k-points, spin-polarised): 5.6 min on 16 vCPUs (Intel Xeon).", "PBEsol single point (18 atoms, 48 k-points, spin-polarised): 19 s on 4 vCPUs (Intel Xeon).", "Together these used 91 vCPU-minutes."]}}